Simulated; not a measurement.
{"formula": "AcC2", "space_group": "I4/mmm", "property": "relaxed structure and formation energy", "method": {"name": "r²SCAN", "program": "dft", "known_error": "On alloys and other crystals with few anions or none in our tests, it missed measured formation enthalpies by 0.05 eV per atom and volumes by 1.5% on average."}, "notes": ["A learned potential took the relaxation's first steps, and DFT finished it. No distortion of lower symmetry was looked for, except any that an order of spins or orbitals brings, so the crystal may be unstable against one.", "The values with spin–orbit coupling rest on a further run, with no atom moved. All the others leave it out.", "The hull is built from a list of measured and predicted phases of these elements, in the same method. Most of those were relaxed by a learned potential and then loosely by DFT, which in a few left the potential's cell as it was.", "The states at the Fermi level are averaged over about 0.1 eV.", "The formation energy is relative to fcc Ac and graphite.", "Actinium has no stable isotope, so this crystal is radioactive."], "values": {"formation_energy_eV_per_atom": -0.255, "energy_above_hull_meV_per_atom": 7, "cohesive_energy_eV_per_atom": 6.51, "band_gap_eV": 0.0, "states_at_fermi_level_per_eV_per_atom": 0.32, "unenhanced_sommerfeld_coefficient_mJ_per_K2_per_mol_of_atoms": 0.76, "density_g_per_cm3": 7.3, "volume_Å3_per_atom": 19.03, "magnetic_order": "none", "formation_energy_with_spin_orbit_eV_per_atom": -0.248, "band_gap_with_spin_orbit_eV": 0.0, "states_at_fermi_level_with_spin_orbit_per_eV_per_atom": 0.32, "dimensions_of_bonding": 3, "is_polar": false, "nearest_neighbours_Å": {"C–C": 1.29, "Ac–C": 2.76}, "neighbours": {"Ac": "10 C (2 at 2.76 and 8 at 2.97 Å) and 4 Ac at 4.10 Å", "C": "1 C at 1.29 Å and 5 Ac (1 at 2.76 and 4 at 2.97 Å)"}, "lowest_mixture_of_other_formulas": [{"formula": "Ac4C7", "space_group": "P2_1/c", "share_of_atoms": 0.863, "formation_energy_eV_per_atom": -0.217, "structure_is_by_analogy": true}, {"formula": "AcC6", "space_group": "P6/mmm", "share_of_atoms": 0.137, "formation_energy_eV_per_atom": -0.116, "structure_is_from": "our own calculations"}], "energy_above_that_mixture_meV_per_atom": -51}, "structure": {"cell": {"a": 4.098, "c": 6.8}, "sites": [["Ac", "2a", 0, 0, 0], ["C", "4e", 0, 0, 0.4052]], "relaxed_in": "r²SCAN", "before_relaxation": {"source": "a calculated one, made by putting other elements into a structure from the Materials Project or the Crystallography Open Database and relaxing it with the learned potential PET-OMat", "space_group": "I4/mmm", "cell": {"a": 4.094, "c": 6.81}, "sites": [["Ac", "2a", 0, 0, 0], ["C", "4e", 0, 0, 0.4048]]}}, "notes_on_the_results": {"notes": ["Through its 10 C, Ac shares faces with 4 Ac, and edges with 12 Ac.", "The crystal lies 7 meV per atom above another structure of this formula, one from our own calculations in space group Immm. That structure has a formation energy of −0.262 eV per atom and 18.2 Å³ per atom, and is listed with 9 atoms in its primitive cell. On its own mesh of k-points, that structure's gap is zero in r²SCAN.", "The relaxed crystal is itself among the listed phases, one built by analogy with a form of LaC₂.", "No lower state came from starting with parallel spins."]}, "run_times": {"relaxation_and_ground_state": ["r²SCAN single point, 4 runs (3 atoms): from 3 s (600 k-points, spin-polarised, light settings) to 7 s (200 k-points, spin-polarised) on 4 vCPUs, summing to 19 s.", "r²SCAN relaxation (3 atoms, 9×9×9 k-mesh, 8 steps): 26 s on 4 vCPUs (Intel Xeon).", "r²SCAN relaxation (3 atoms, 3,888 k-points, 8 steps): 13 s on 16 vCPUs (AMD EPYC).", "r²SCAN single point with band energies (3 atoms, 800 k-points, bands at 336 k-points): 5 s on 4 vCPUs (AMD EPYC).", "r²SCAN single point with density of states (3 atoms, 14×14×14 k-mesh): 8 s on 4 vCPUs (AMD EPYC).", "r²SCAN+SOC single point with density of states (3 atoms, 14×14×14 k-mesh): 24 s on 16 vCPUs (Intel Xeon).", "Together these used 14 vCPU-minutes."]}}